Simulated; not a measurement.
{"formula": "ScHf2TiN4", "space_group": "P2/m", "property": "electric field gradients and quadrupole couplings", "method": {"name": "r²SCAN", "program": "dft", "known_error": "In our tests on 74 crystals, none a known magnet or with a U, 83 quadrupole couplings lay typically 10% from the measured ones, but small ones can be far off, and in four salts with nearly degenerate d orbitals Fe's Mössbauer splittings were mostly 1.6 to 3 times too large."}, "notes": ["The gradients are for atoms at rest. Vzz is the tensor's principal value of largest size. A coupling is the size of eQVzz/h, for the isotope's tabulated quadrupole moment Q (Stone, IAEA, INDC(NDS)-0833, 2021). A site's number counts its element's sites in the structure's order.", "Spin–orbit coupling is left out, which can move the gradients at and beside Hf. In our tests it moved some heavy elements' by next to nothing, and Bi's in Bi₂Se₃ by over half.", "The gradients are those of the magnetic state, whose order, uneven filling of the orbitals or slight distortion can give a site a gradient or an asymmetry that the structure's symmetry forbids. Where it makes a site's atoms differ, the largest is given. An NQR line leaves out the hyperfine field of that order, which would split it."], "caution": "Some of these results are doubtful; see the notes after them.", "values": {"sites": {"Sc": {"Vzz_1e21_V_per_m2": 0.16, "asymmetry": 0.87, "Vzz_axis": "at 70° to its shortest bond (to N)", "isotope": "45Sc", "quadrupole_coupling_size_MHz": 0.87, "highest_NQR_line_MHz": 0.171}, "Hf1": {"Vzz_1e21_V_per_m2": -1.13, "asymmetry": 0.74, "isotope": "177Hf", "quadrupole_coupling_size_MHz": 92.2, "highest_NQR_line_MHz": 18.6}, "Hf2": {"Vzz_1e21_V_per_m2": 0.87, "asymmetry": 0.16, "isotope": "177Hf", "quadrupole_coupling_size_MHz": 70.5, "highest_NQR_line_MHz": 15.1}, "Ti": {"Vzz_1e21_V_per_m2": -0.44, "asymmetry": 0.45, "isotope": "49Ti", "quadrupole_coupling_size_MHz": 2.66, "highest_NQR_line_MHz": 0.557}, "N1": {"Vzz_1e21_V_per_m2": -0.69, "asymmetry": 0.09, "isotope": "14N", "quadrupole_coupling_size_MHz": 0.339, "highest_NQR_line_MHz": 0.262}, "N2": {"Vzz_1e21_V_per_m2": 0.67, "asymmetry": 0.1, "isotope": "14N", "quadrupole_coupling_size_MHz": 0.331, "highest_NQR_line_MHz": 0.256}}}, "structure": {"cell": {"a": 5.435, "b": 3.156, "c": 5.468, "beta": 109.52}, "sites": [["Sc", "1a", 0, 0, 0], ["Hf", "1e", 0.5, 0.5, 0], ["Hf", "1g", 0.5, 0, 0.5], ["Ti", "1f", 0, 0.5, 0.5], ["N", "2m", 0.248, 0, 0.7469], ["N", "2n", 0.2511, 0.5, 0.2529]], "relaxed_in": "r²SCAN", "starting_structure": "a calculated one from the Alexandria database"}, "ground_state": {"method": "r²SCAN", "program": "dft", "energy_above_hull_meV_per_atom": 33, "magnetic_order": "antiferromagnetic", "kind_of_order_is_decided_in_this_method": false}, "notes_on_the_results": {"notes": ["At Hf1, Hf2, Ti, N1 and N2, a coarser mesh of k-points may change the gradient by up to a quarter, or by 0.04 × 10²¹ V/m² where it is small.", "Where the asymmetry is near 1, Vzz's sign and axis say little.", "The remaining notes are on the crystal's structure and ground state.", "The magnetic order is undecided, since the lowest states are too close to rank with confidence. Only some starts reach its moments, and DFT often gives such a metal moments that the real one lacks, so this one's may not be real."]}, "run_times": {"this_property": ["r²SCAN single point with electric field gradients, 2 runs (16 atoms, spin-polarised): 48 s (480 k-points) and 1.7 min (1,000 k-points) on 16 vCPUs (AMD EPYC)."]}}